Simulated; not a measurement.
{"formula": "C10H16BrN2S4Sb", "space_group": "P-1", "property": "relaxed structure and formation energy", "method": {"name": "r²SCAN+rVV10", "program": "dft", "known_error": "On molecular and organic crystals with hydrogen in our tests, none with a Hubbard U, it put 14 formation energies 0.1 eV per atom below their measured enthalpies, and made volumes 5% too small, on average. Its competing phases and elements may have used any of our builds. Put on one zero, their energies agreed within 0.13 meV per atom in nine of ten, but about one magnetic run in fifty ended in another state."}, "notes": ["The values with spin–orbit coupling rest on a further run, with no atom moved. All the others leave it out.", "The hull is built from a list of measured and predicted phases of these elements, in the same method. Most of those were relaxed by a learned potential and then loosely by DFT, which in a few left the potential's cell as it was.", "The formation energy leaves out zero-point energy, which matters with so much hydrogen.", "The cohesive energy is relative to free atoms, and not to free molecules.", "An organic compound can lie far above the hull and still keep, since its bonds change only over high barriers.", "The groups are judged by their atoms' distances, and leave out bonds to metals.", "A label such as N1 counts that element's sites, in the structure's order.", "Our list of phases has no other structure of this formula, so none was compared.", "In a crystal of molecules, the gap in r²SCAN+rVV10 was typically 35 to 45% narrower than by G₀W₀ in our tests."], "values": {"formation_energy_eV_per_atom": -0.135, "energy_above_hull_meV_per_atom": 136, "cohesive_energy_eV_per_atom": 4.27, "band_gap_eV": 2.89, "gap_is_direct": false, "least_direct_gap_eV": 2.91, "density_g_per_cm3": 2.11, "volume_Å3_per_atom": 11.44, "magnetic_order": "none", "formation_energy_with_spin_orbit_eV_per_atom": -0.134, "band_gap_with_spin_orbit_eV": 2.85, "least_direct_gap_with_spin_orbit_eV": 2.87, "covalent_groups_of_non_metals_per_formula_unit": {"C5H8NS2": 2}, "dimensions_of_bonding": 0, "is_polar": false, "nearest_neighbours_Å": {"H–C": 1.09, "N–C": 1.31, "C–S": 1.7, "Sb–S": 2.49, "H–Br": 2.72}, "neighbours": {"N1": "3 C (1 at 1.31, 1 at 1.47 and 1 at 1.48 Å)", "N2": "3 C (1 at 1.32, 1 at 1.47 and 1 at 1.48 Å)", "H1, H2, H3, H4, H5, H6, H7, H8, H9, H10, H11, H12, H13, H14, H15 and H16": "1 C at 1.09 to 1.10 Å", "Sb": "4 S at 2.49 to 2.90 Å and 1 Br at 2.83 Å", "C1, C5, C6 and C10": "2 H at 1.09 to 1.10 Å (108 to 109° apart), 1 N at 1.47 to 1.48 Å and 1 C at 1.52 Å (N–C–C 103 to 104°)", "C2, C3, C4 and C8": "2 H at 1.09 Å (108 to 109° apart) and 2 C at 1.52 to 1.53 Å (C–C–C 103 to 104°)", "C7 and C9": "1 N at 1.31 to 1.32 Å and 2 S at 1.70 to 1.75 Å", "S1, S2 and S4": "1 C at 1.72 to 1.75 Å and 1 Sb at 2.49 to 2.61 Å (C–S–Sb 86 to 92°)", "S3": "1 C at 1.70 Å and 1 Sb at 2.90 Å (C–S–Sb 80°)", "Br": "1 H at 2.72 Å (bonded to another atom) and 1 Sb at 2.83 Å"}, "shortest_distances_of_other_pairs_Å": {"Sb–C": 3.03}, "lowest_mixture_of_other_formulas": [{"formula": "CH4", "space_group": "I-43m", "share_of_atoms": 0.294, "formation_energy_eV_per_atom": -0.258, "structure_is_from": "the Materials Project"}, {"formula": "NH4SbS2", "space_group": "C2/c", "share_of_atoms": 0.235, "formation_energy_eV_per_atom": -0.381, "structure_is_from": "our own calculations"}, {"formula": "C", "share_of_atoms": 0.235}, {"formula": "NH4Br", "space_group": "P-43m", "share_of_atoms": 0.176, "formation_energy_eV_per_atom": -0.6, "structure_is_from": "the Materials Project"}, {"formula": "S", "share_of_atoms": 0.059}], "energy_above_that_mixture_meV_per_atom": 136}, "structure": {"cell": {"a": 6.278, "b": 10.375, "c": 13.134, "alpha": 110.17, "beta": 91.09, "gamma": 103.12}, "sites": [["N", "2i", 0.124, 0.2392, 0.0744], ["N", "2i", 0.3409, 0.8765, 0.5783], ["H", "2i", -0.003, 0.8504, 0.5664], ["H", "2i", 0.0474, 0.9082, 0.7488], ["H", "2i", 0.0664, 0.3736, 0.5853], ["H", "2i", 0.0492, 0.4276, 0.1726], ["H", "2i", 0.0986, 0.0352, 0.0793], ["H", "2i", 0.143, 0.6754, 0.9443], ["H", "2i", 0.1316, 0.9098, 0.4672], ["H", "2i", 0.121, 0.268, 0.2991], ["H", "2i", 0.2364, 0.6968, 0.7489], ["H", "2i", 0.1827, 0.6821, 0.3642], ["H", "2i", 0.1394, 0.6062, 0.5695], ["H", "2i", 0.2881, 0.8525, 0.8665], ["H", "2i", 0.2838, 0.5338, 0.4573], ["H", "2i", 0.3315, 0.1668, 0.158], ["H", "2i", 0.4395, 0.2448, 0.4975], ["H", "2i", 0.4916, 0.2438, 0.3645], ["Sb", "2i", 0.459, 0.6945, 0.1721], ["C", "2i", 0.0384, 0.6804, 0.8792], ["C", "2i", 0.0188, 0.1836, 0.2287], ["C", "2i", 0.1595, 0.7631, 0.8131], ["C", "2i", 0.1052, 0.6851, 0.4387], ["C", "2i", 0.1277, 0.8387, 0.5124], ["C", "2i", 0.1564, 0.1462, 0.1335], ["C", "2i", 0.2402, 0.2541, 0.9952], ["C", "2i", 0.235, 0.6289, 0.5063], ["C", "2i", 0.4315, 0.0047, 0.6495], ["C", "2i", 0.434, 0.7529, 0.5586], ["S", "2i", 0.2132, 0.3742, 0.9342], ["S", "2i", 0.2779, 0.1311, 0.671], ["S", "2i", 0.3153, 0.9502, 0.2814], ["S", "2i", 0.4229, 0.1516, 0.9475], ["Br", "2i", 0.471, 0.5015, 0.7328]], "relaxed_in": "r²SCAN+rVV10", "before_relaxation": {"source": "a measured one from the Crystallography Open Database", "space_group": "P-1", "cell": {"a": 6.465, "b": 10.471, "c": 13.394, "alpha": 110.72, "beta": 92.36, "gamma": 102.87}, "sites": [["N", "2i", 0.1383, 0.2405, 0.0726], ["N", "2i", 0.3437, 0.8774, 0.5798], ["H", "2i", 0.0183, 0.834, 0.5575], ["H", "2i", 0.0188, 0.8893, 0.7573], ["H", "2i", 0.021, 0.3738, 0.5797], ["H", "2i", 0.0519, 0.4186, 0.1596], ["H", "2i", 0.1188, 0.0501, 0.0869], ["H", "2i", 0.1223, 0.6847, 0.9387], ["H", "2i", 0.1256, 0.8943, 0.474], ["H", "2i", 0.1365, 0.2636, 0.2879], ["H", "2i", 0.1678, 0.6877, 0.7509], ["H", "2i", 0.179, 0.6852, 0.3712], ["H", "2i", 0.1842, 0.5985, 0.5468], ["H", "2i", 0.2449, 0.8297, 0.8522], ["H", "2i", 0.3122, 0.5558, 0.4474], ["H", "2i", 0.323, 0.1678, 0.157], ["H", "2i", 0.4439, 0.233, 0.4898], ["H", "2i", 0.4952, 0.2469, 0.3793], ["Sb", "2i", 0.4778, 0.6968, 0.1697], ["C", "2i", 0.0181, 0.6797, 0.8823], ["C", "2i", 0.0453, 0.1916, 0.2248], ["C", "2i", 0.1218, 0.7533, 0.8117], ["C", "2i", 0.1247, 0.6846, 0.4375], ["C", "2i", 0.1337, 0.8332, 0.5134], ["C", "2i", 0.1725, 0.1493, 0.1318], ["C", "2i", 0.2459, 0.252, 0.9948], ["C", "2i", 0.2615, 0.632, 0.4966], ["C", "2i", 0.4265, 0.0043, 0.6517], ["C", "2i", 0.4443, 0.7585, 0.5553], ["S", "2i", 0.2133, 0.3692, 0.9338], ["S", "2i", 0.2689, 0.1253, 0.676], ["S", "2i", 0.3253, 0.9465, 0.2798], ["S", "2i", 0.4267, 0.1534, 0.9484], ["Br", "2i", 0.4377, 0.4952, 0.7405]]}}, "measured": ["Measured at 298 K: a = 6.465 Å, b = 10.471 Å, c = 13.394 Å, α = 110.72°, β = 92.36° and γ = 102.87° (Acta Crystallographica E, 2007; COD 2213264). The relaxed volume is 5.1% smaller. In the measured cell, the relaxed fractional coordinates put every atom but H within 0.25 Å of its measured place, and every H within 0.44 Å. A measured place of H is often rough, above all where it was found with X-rays, which hardly see H and put it too near the atom that it is bonded to."], "notes_on_the_results": {"notes": ["DFT reaches this structure both by itself and after a learned potential has taken the relaxation's first steps. No distortion of lower symmetry was looked for, except any that an order of spins or orbitals brings, so the crystal may be unstable against one.", "Its volume ends 5% smaller than in the measured structure from which it began. The calculation leaves out thermal and zero-point expansion.", "The strongest bonds, judged by their lengths, form separate SbC₁₀N₂H₁₆S₄Br groups, and the shortest contact between those is H–H at 2.20 Å. Between atoms other than H it is C–C at 3.46 Å.", "The formation energy is relative to N₂ molecules, H₂ molecules, rhombohedral Sb, graphite, orthorhombic S₈ and solid Br₂.", "No moments survive from a start with parallel spins.", "The band gap is indirect, from a point near k = (0.4, −0.25, 0.25) to the zone-boundary point k = (0, 0, 0.5). The least direct gap lies at the zone-boundary point k = (0, 0, 0.5). Here k is in the reciprocal axes of the conventional cell."]}, "run_times": {"relaxation_and_ground_state": ["The learned potential PET-MAD, first guess at the structure, which DFT may not use (68 atoms): 27 s on 4 vCPUs (Intel Xeon).", "r²SCAN+rVV10 single point, 3 runs (68 atoms, 12 k-points): from 5 s to 15 s (spin-polarised) on 16 vCPUs (AMD EPYC), summing to 35 s.", "r²SCAN+rVV10 relaxation, 5 runs (68 atoms): from 24 s (72 k-points, 2 steps) to 2.2 min (18 k-points, 16 steps) on 16 vCPUs, summing to 4.5 min.", "r²SCAN+rVV10 single point with band energies, 2 runs (68 atoms, 18 k-points): 16 s (bands at 30 k-points) and 29 s (bands at 66 k-points) on 16 vCPUs (AMD EPYC).", "r²SCAN+rVV10+SOC single point with band energies (68 atoms, 12 k-points, bands at 14 k-points): 23 s on 16 vCPUs (AMD EPYC).", "Together these used 1.7 vCPU-hours."]}}